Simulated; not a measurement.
{"formula": "Y4IrSe2S", "space_group": "Imma", "property": "Bader charges", "method": {"name": "r²SCAN, with Bader's analysis of the density", "program": "our DFT code", "known_error": "In our tests on over 100 crystals, our DFT code's and VASP's mean charges of an element differed by 0.01 e in the median, and by about 0.3 e at most, in perchlorates, where our DFT code's match a calculation with all the electrons."}, "notes": ["Sites are numbered by element in the order of the structure's list, and are given only where an element's atoms differ by 0.05 e or more.", "A Bader charge is not an oxidation state: in a salt it's usually smaller, and in an alloy it also counts how the atoms share the space.", "Our own script averages the atoms' charges, and gives any maximum of the density on a bond between two like atoms of a non-metal or metalloid to those atoms.", "Electrons between the atoms, as in an electride, count as an atom's unless the density has a maximum there.", "The values leave out spin–orbit coupling."], "structure": {"cell": {"a": 8.002, "b": 8.201, "c": 11.595}, "sites": [["Y", "8h", 0, 0.0239, 0.2531], ["Y", "8i", 0.2421, 0.25, 0.4908], ["Ir", "4c", 0.25, 0.25, 0.25], ["Se", "4a", 0, 0, 0], ["Se", "4d", 0.25, 0.25, 0.75], ["S", "4b", 0, 0, 0.5]], "relaxed_in": "r²SCAN", "starting_structure": "a calculated one from the Alexandria database"}, "values": {"mean_charges_e": {"Y": 1.77, "Ir": -2.48, "Se": -1.49, "S": -1.6}, "charges_of_unlike_sites_e": {"Y1": 1.73, "Y2": 1.8}, "mean_basin_volumes_Å3": {"Y": 15.6, "Ir": 34.4, "Se": 32.6, "S": 28.4}}, "ground_state": {"method": "r²SCAN", "program": "our DFT code", "energy_above_hull_meV_per_atom": 26, "magnetic_order": "none"}, "run_times": {"this_property": ["Our DFT code, r²SCAN single point with Bader charges (16 atoms, 6×6×6 k-mesh): 15 s on 16 vCPUs (AMD EPYC)."]}}